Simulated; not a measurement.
{"formula": "Eu2O2(SO4)", "space_group": "C2/c", "property": "sound speeds, the Debye temperature, and rough estimates of the thermal conductivity", "method": {"name": "Christoffel's equation for sound, starting from the crystal as relaxed in PBE", "program": "dft", "run_in": "PBE", "by_quantity": ["Debye temperature, longitudinal speed of sound, transverse speed of sound: PBE, from the elastic constants"], "in_general": "The elastic constants, from strained cells in the ground state's own method, give the speeds and the Debye temperature. Cahill's model gives the conductivity of a glass, and Slack's formula a rough one for the crystal, with no scattering calculated and the anharmonicity guessed from Poisson's ratio. In our test on 51 measured crystals, with r²SCAN's elastic constants, Slack's was typically off by a factor of 2.6, either way. The ground state's own program gives the stresses. Our own scripts fit the elastic constants to them, and apply the published formulas.", "caveats": ["The ground state's runs didn't search the filling of the open d or f shell, so a state of lower energy, perhaps with a gap, may have been missed."]}, "caution": "Some of these results are doubtful; see the notes after them.", "structure": {"cell": {"a": 13.806, "b": 4.256, "c": 8.276, "beta": 107.88}, "sites": [["Eu", "8f", 0.1703, 0.0084, 0.0843], ["S", "4e", 0, 0.4411, 0.25], ["O", "8f", 0.0006, 0.2338, 0.3971], ["O", "8f", 0.0936, 0.3629, 0.7969], ["O", "8f", 0.2458, 0.4817, 0.6231]], "relaxed_in": "PBE", "starting_structure": "a measured one from the Crystallography Open Database"}, "values": {"longitudinal_sound_speed_of_a_polycrystal_in_km/s": 4.88, "shear_sound_speed_of_a_polycrystal_in_km/s": 2.43, "Debye_mean_of_the_sound_speeds_in_km/s": 2.72, "highest_sound_speed_in_any_direction_in_km/s": 5.14, "lowest_sound_speed_in_any_direction_in_km/s": 2.08, "acoustic_impedance_of_a_polycrystal_in_MRayl": 30.3, "Debye_temperature_from_the_elastic_constants_in_K": 346, "least_lattice_thermal_conductivity_at_300_K_by_Cahill's_model_in_W/(m_K)": 0.89, "lattice_thermal_conductivity_at_300_K_by_Slack's_formula_in_W/(m_K)": null}, "notes_on_the_results": {"notes": ["Sound, from the elastic constants by the DFT code's PBE: in a polycrystal 4.88 km/s lengthwise and 2.43 in shear, from a bulk modulus of 98.7 GPa, a shear modulus of 36.7 GPa and a density of 6.20 g/cm³. Its acoustic impedance is 30.3 MRayl.", "The three waves' speeds in km/s are 4.68, 2.34 and 2.19 along a; 5.07, 2.95 and 2.18 along b; 4.90, 2.93 and 2.58 along c. Over all directions they range from 2.08 to 5.14.", "Debye temperature: 346 K, from a mean speed of 2.72 km/s, which is over the single crystal's directions and weights the slowest waves most.", "Cahill's model gives 0.89 W/(m K) at 300 K for the conductivity that its lattice would have as a glass, which is roughly the least that it could have.", "In PBE it is a metal, whose electrons carry and scatter heat, so Slack's estimate is left out.", "A strain moves atoms by up to 0.07 Å, so a constant may depend on the strain's size."]}, "run_times": {"this_calculation": ["PBE relaxation in a fixed cell for the elastic constants, 9 runs (18 atoms, 1,008 k-points, spin-polarised): from 3.1 min (4 steps) to 24 min (7 steps) on 16 vCPUs, summing to 1.9 h.", "PBE single point for the elastic constants (18 atoms, 1,008 k-points, spin-polarised): 2.2 min on 16 vCPUs (Intel Xeon).", "Together these used 31 vCPU-hours."]}}